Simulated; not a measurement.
{"formula": "Y4NiPd3", "space_group": "Pm", "property": "relaxed structure and formation energy", "method": {"name": "r²SCAN", "program": "dft", "known_error": "On alloys and other crystals with few anions or none in our tests, it missed measured formation enthalpies by 0.05 eV per atom and volumes by 1.5% on average. Its competing phases and elements may have used one too. Put on one zero, their energies agreed within 0.13 meV per atom in nine of ten, but about one magnetic run in fifty ended in another state."}, "notes": ["A learned potential took the relaxation's first steps, and DFT finished it. No distortion of lower symmetry was looked for, except any that an order of spins or orbitals brings, so the crystal may be unstable against one.", "The hull is built from a list of measured and predicted phases of these elements, in the same method. Most of those were relaxed by a learned potential and then loosely by DFT, which in a few left the potential's cell as it was.", "In our tests the cohesive energies of 22 transition metals missed by 0.4 eV per atom on average, and a compound carries its elements' errors in proportion.", "The states at the Fermi level are averaged over about 0.1 eV.", "A label such as Y1 counts that element's sites, in the structure's order.", "The formation energy is relative to hcp Y (ferromagnetic in r²SCAN, unlike the real metal; the moments lower that metal by about 40 meV per Y atom), ferromagnetic fcc Ni and fcc Pd (ferromagnetic in r²SCAN, unlike the real metal; the moments lower that metal by about 10 meV per Pd atom).", "Our list of phases has no other structure of this formula, so none was compared."], "structure": {"cell": {"a": 5.511, "b": 4.501, "c": 7.009, "beta": 90.49}, "sites": [["Y", "1a", 0, 0, 0], ["Y", "1a", 0.2241, 0, 0.5065], ["Y", "1b", 0.5058, 0.5, 0.1309], ["Y", "1b", 0.7191, 0.5, 0.6431], ["Ni", "1a", 0.5043, 0, 0.8578], ["Pd", "1a", 0.7116, 0, 0.3634], ["Pd", "1b", 0.0148, 0.5, 0.2805], ["Pd", "1b", 0.2215, 0.5, 0.7827]], "relaxed_in": "r²SCAN", "before_relaxation": {"source": "a calculated one from the Open Quantum Materials Database", "space_group": "Pm", "cell": {"a": 5.563, "b": 4.54, "c": 7.02, "beta": 90.47}, "sites": [["Y", "1a", 0, 0, 0], ["Y", "1a", 0.2192, 0, 0.5079], ["Y", "1b", 0.5043, 0.5, 0.1305], ["Y", "1b", 0.7118, 0.5, 0.6444], ["Ni", "1a", 0.5068, 0, 0.8608], ["Pd", "1a", 0.7065, 0, 0.3628], ["Pd", "1b", 0.0123, 0.5, 0.2807], ["Pd", "1b", 0.2162, 0.5, 0.7826]]}}, "values": {"formation_energy_eV_per_atom": -0.773, "energy_above_hull_meV_per_atom": 11, "cohesive_energy_eV_per_atom": 4.95, "band_gap_eV": 0.0, "states_at_fermi_level_per_eV_per_atom": 0.68, "unenhanced_sommerfeld_coefficient_mJ_per_K2_per_mol_of_atoms": 1.6, "density_g_per_cm3": 7.01, "volume_Å3_per_atom": 21.73, "magnetic_order": "none", "dimensions_of_bonding": 3, "is_polar": true, "nearest_neighbours_Å": {"Ni–Pd": 2.78, "Pd–Pd": 2.87, "Y–Pd": 2.88, "Y–Ni": 2.9}, "neighbours": {"Y1": "2 Ni at 2.90 and 2.96 Å, 5 Pd (2 at 2.98, 2 at 2.99 and 1 at 3.01 Å) and 8 Y at 3.66 to 3.75 Å", "Y2": "6 Pd at 2.88 to 2.99 Å, 1 Ni at 2.90 Å and 8 Y at 3.66 to 3.80 Å", "Y3 and Y4": "5 Pd at 2.89 to 3.03 Å, 2 Ni at 2.95 to 2.96 Å and 8 Y at 3.62 to 3.80 Å", "Ni": "2 Pd at 2.78 Å and 7 Y (2 at 2.90, 2 at 2.95 and 3 at 2.96 Å)", "Pd1 and Pd2": "2 Pd at 2.87 Å and 7 Y at 2.88 to 3.03 Å", "Pd3": "2 Ni at 2.78 Å and 7 Y at 2.89 to 2.98 Å"}, "lowest_mixture_of_other_formulas": [{"formula": "YPd", "space_group": "Cmcm", "share_of_atoms": 0.75, "formation_energy_eV_per_atom": -0.921, "structure_is_from": "the Materials Project"}, {"formula": "YNi", "space_group": "Pnma", "share_of_atoms": 0.25, "formation_energy_eV_per_atom": -0.374, "structure_is_from": "the Materials Project"}], "energy_above_that_mixture_meV_per_atom": 11}, "notes_on_the_results": {"notes": ["The relaxed crystal is itself among the listed phases, one from OQMD.", "No lower state came from starting with parallel or opposed spins."]}, "run_times": {"relaxation_and_ground_state": ["The learned potential PET-OMat, first guess at the structure, which DFT may not use (8 atoms): 7 s on 4 vCPUs (Intel Xeon).", "r²SCAN single point, 12 runs (8 atoms): from 18 s (180 k-points, light settings) to 43 s (180 k-points, spin-polarised, light settings) on 4 vCPUs (AMD EPYC), summing to 7.2 min.", "r²SCAN single point (8 atoms, 540 k-points): 20 s on 16 vCPUs (AMD EPYC).", "r²SCAN relaxation (8 atoms, 224 k-points, 5 steps): 17 s on 16 vCPUs (AMD EPYC).", "r²SCAN single point with band energies (8 atoms, 240 k-points, bands at 366 k-points): 13 s on 16 vCPUs (AMD EPYC).", "Together these used 42 vCPU-minutes."]}}